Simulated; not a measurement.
{"formula": "Cu4Ge3SiO12", "space_group": "Pmm2", "property": "magnetic ground state among collinear orders", "method": {"name": "r²SCAN+rVV10", "program": "dft", "known_error": "On insulators without a U in our tests, it told rightly whether a magnet has a net moment or is an antiferromagnet in 124 of 135, missed measured ordered moments by 0.4 μB on average, and gave an order to 9 of 22 that really have none. Its competing phases and elements may have used any of our builds. Put on one zero, their energies agreed within 0.13 meV per atom in nine of ten, but about one magnetic run in fifty ended in another state."}, "notes": ["The moments are spins alone, and a site's is that within a sphere whose radius is about 0.4 of its atom's shortest bond.", "A label such as Cu1 counts that element's sites, in the structure's order.", "Without a U, the gap in r²SCAN+rVV10 of a compound with moments on an open d shell can be several times too narrow."], "caution": "Some of these results are doubtful; see the notes after them.", "values": {"magnetic_order": "antiferromagnetic", "kind_of_order_is_decided_in_this_method": true, "net_moment_μB_per_formula_unit": 0.0, "site_moments_μB": {"Cu1": [0.69, -0.69], "Cu2": [0.7, -0.7]}, "list_of_orders": [{"order": "the ground state's order (spins opposed in all of the Cu1–Cu1 pairs at 2.91 Å, all of the Cu2–Cu2 pairs at 4.07 Å, all of the Cu1–Cu1 pairs at 4.13 Å and none at 4.82 Å)", "energy_meV_per_magnetic_atom": -16.4}, {"order": "spins opposed in all of the Cu1–Cu1 pairs at 2.91 Å, none of the Cu2–Cu2 pairs at 4.07 Å, all of the Cu1–Cu1 pairs at 4.13 Å and none at 4.82 Å", "energy_meV_per_magnetic_atom": -15.8}, {"order": "spins opposed in all of the Cu1–Cu1 pairs at 2.91 Å, all of the Cu2–Cu2 pairs at 4.07 Å, all of the Cu1–Cu1 pairs at 4.13 Å and all at 4.82 Å", "energy_meV_per_magnetic_atom": -15.7}, {"order": "parallel spins", "energy_meV_per_magnetic_atom": 0}]}, "structure": {"cell": {"a": 2.917, "b": 16.569, "c": 4.795}, "sites": [["Cu", "2g", 0, 0.1254, 0], ["Cu", "2g", 0, 0.3768, 0.0041], ["Ge", "1c", 0.5, 0, 0.4341], ["Ge", "2h", 0.5, 0.2514, 0.5687], ["Si", "1d", 0.5, 0.5, 0.4133], ["O", "1a", 0, 0, 0.6448], ["O", "1b", 0, 0.5, 0.5857], ["O", "2g", 0, 0.252, 0.3577], ["O", "2h", 0.5, 0.0858, 0.2228], ["O", "2h", 0.5, 0.165, 0.777], ["O", "2h", 0.5, 0.3365, 0.7823], ["O", "2h", 0.5, 0.4193, 0.2214]], "relaxed_in": "r²SCAN+rVV10", "starting_structure": "a calculated one from the Materials Project"}, "ground_state": {"method": "r²SCAN+rVV10", "program": "dft", "energy_above_hull_meV_per_atom": 64}, "notes_on_the_results": {"notes": ["By their coarse meshes of k-points, the list's energies can be several meV off.", "Spins are opposed in all of the Cu1–Cu1 pairs at 2.92 Å and in all of the Cu2–Cu2 pairs at 2.92 Å.", "This is the lowest state found from 35 collinear starts. The list's distances and energies, per Cu, are from rougher runs with fewer k-points, on the structure relaxed from parallel spins. With the two compared states relaxed and with the full k-points, this state lies 17.8 meV per Cu below parallel spins. The list leaves out further states, from −15.6 up."]}}